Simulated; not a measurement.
{"formula": "Co2O(PO4)", "space_group": "C2/c", "property": "magnetic ordering temperature, exchange couplings and magnons", "method": {"name": "r²SCAN+U (U = 2.3 eV on Co) fit to collinear orders' energies, with a classical Monte Carlo", "program": "The DFT code and UppASD 6.0.2", "known_error": "On oxides and fluorides with a U it was mostly too low, and came within a quarter of the measured ordering temperature for 7 of 9 in our first test but only 1 of 11 in a second, where it gave 0.1 to 2 times the measured one, and it was far too high for a ferromagnetic iodide."}, "notes": ["The couplings are from the energies of collinear orders, with the relaxed crystal held. 25 runs were made, in cells of up to 32 atoms. The k-meshes have 60 to 120 points.", "The magnons are from linear spin-wave theory without anisotropy.", "The Curie–Weiss temperature is much rougher than an ordering temperature, and can have the wrong sign where couplings compete.", "A coupling's neighbours are the number of such pairs that an atom of its first site has, on average.", "With a U the couplings and magnons may still be too strong. Classical spins order too low, which can hide that in the temperature.", "An element's sites are numbered as they come in the structure.", "The remaining notes are on the crystal's structure and ground state.", "In our tests on oxides, the gap in r²SCAN with a U missed measured ones by 0.5 eV on average, and was about as often too wide as too narrow.", "r²SCAN+U can choose the wrong magnetic order, or give one to a crystal that really has none.", "With a U, an order of the d orbitals can distort a crystal far more than it really does."], "caution": "Some of these results are doubtful; see the notes after them.", "values": {"neel_temperature_K": 72, "mean_field_temperature_K": 170, "curie_weiss_temperature_K": 23, "model_keeps_the_order": true, "magnon_bandwidth_meV": 64, "fastest_magnon_speed_km_per_s": 5.9, "slowest_magnon_speed_km_per_s": 3.5, "mean_spins_with_what_they_induce_μB": {"Co2": 3.0, "Co1": 2.0}, "chief_couplings": [{"pair": "Co1–Co1", "distance_Å": 2.67, "neighbours": 2, "spins": "opposed", "J_meV": -17.0}, {"pair": "Co1–Co1", "distance_Å": 5.34, "neighbours": 2, "spins": "parallel", "J_meV": 3.8}, {"pair": "Co2–Co2", "distance_Å": 2.69, "neighbours": 2, "spins": "opposed", "J_meV": -5.5}, {"pair": "Co2–Co2", "distance_Å": 5.92, "neighbours": 2, "spins": "opposed", "J_meV": -2.3}, {"pair": "Co2–Co1", "distance_Å": 3.54, "neighbours": 2, "spins": "opposed", "J_meV": 2.1}, {"pair": "Co2–Co1", "distance_Å": 3.56, "neighbours": 2, "spins": "parallel", "J_meV": 10.1}, {"pair": "Co2–Co1", "distance_Å": 5.16, "neighbours": 2, "spins": "parallel", "J_meV": -1.3}, {"pair": "Co2–Co1", "distance_Å": 5.21, "neighbours": 2, "spins": "opposed", "J_meV": 2.6}]}, "structure": {"cell": {"a": 7.491, "b": 12.022, "c": 5.342, "beta": 134.15}, "sites": [["Co", "4a", 0, 0, 0], ["Co", "4c", 0.25, 0.25, 0], ["P", "4e", 0, 0.3719, 0.25], ["O", "4e", 0, 0.8851, 0.25], ["O", "8f", 0.0014, 0.3025, 0.4911], ["O", "8f", 0.2412, 0.4413, 0.4869]], "relaxed_in": "r²SCAN+U (U = 2.3 eV on Co)", "starting_structure": "a calculated one from the Materials Project"}, "ground_state": {"method": "r²SCAN+U", "program": "dft", "energy_above_hull_meV_per_atom": 44, "magnetic_order": "antiferromagnetic"}, "notes_on_the_results": {"notes": ["They are fitted to E = −Σ J e·e over pairs of unit vectors, so a positive J favours parallel spins. There are 16 couplings, out to 6.5 Å, which take in those of longer bonds. Of the couplings, 8 are too small to tell from none, and taken as none. The fit has no separate term for 2 bonds within that reach, the shortest at 6.04 Å, so their couplings are either missing or taken in by others. The fit misses the energies by 1.0 meV per spin, where those energies span 42 meV per spin. With only 7 of the couplings it misses by 2.1, so the others may be standing in for something else, and the results are rough.", "All of one atom's couplings add up to: Co2 +23.4, Co1 +49.6 meV. In such a sum each counts as positive where it favours this order. In the model, parallel spins lie 15 meV per spin above this order, with the structure held.", "In the model this order is stable against every small turn, so no spiral, canting or other order lies lower.", "With the same couplings, quantum spins that all had one S would have mean-field and Curie–Weiss temperatures (S + 1)/S times as large as these classical ones. But the model's moments differ in size, and if the real spins do too, no such factor holds.", "The remaining notes are on the crystal's structure and ground state.", "The crystal's relaxation began in space group Imma with 16 atoms in the primitive cell, and didn't keep that symmetry.", "Another structure of this formula, one from the Materials Project in space group C2/c too, with much the same sites, lies 24 meV per atom below the crystal."]}, "run_times": {"this_property": ["r²SCAN+U single point, 25 runs (spin-polarised): from 16 s (16 atoms, 120 k-points) to 3.4 min (32 atoms, 64 k-points) on 16 vCPUs, summing to 25 min.", "UppASD, classical Heisenberg Monte Carlo temperature scan with the model's ground state and spin waves (4 spins and 24 couplings per cell, supercells of some thousands of spins): 38 s on 16 vCPUs (AMD EPYC).", "Together these used 7.0 vCPU-hours."]}}